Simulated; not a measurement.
{"formula": "NaZr2AsTe2", "space_group": "R-3m", "property": "electron–phonon coupling and superconductivity", "method": {"name": "An attempt at harmonic phonons and their coupling to the electrons by linear response in r²SCAN, without spin–orbit coupling, and then at the isotropic Eliashberg equations, with an assumed μ* of 0.13, the conventional value (arXiv:cond-mat/9604124), which we take at the phonons' root mean square energy", "program": "dft", "known_error": "In our tests, several metals that have been made had an imaginary phonon in PBEsol, and of the 48 that didn't, three had one in r²SCAN."}, "notes": ["The second relaxation and the linear response have no dispersion forces."], "caution": "Some of these results are doubtful; see the notes after them.", "structure": {"cell": {"a": 4.007, "c": 32.237}, "sites": [["Na", "3a", 0, 0, 0], ["Zr", "6c", 0, 0, 0.1235], ["As", "3b", 0, 0, 0.5], ["Te", "6c", 0, 0, 0.2672]], "relaxed_in": "r²SCAN+rVV10", "starting_structure": "a calculated one from the Open Quantum Materials Database"}, "values": {"electron_phonon_coupling_lambda": null, "superconducting_temperature_K": null}, "ground_state": {"method": "r²SCAN+rVV10", "program": "dft", "energy_above_hull_meV_per_atom": 0, "magnetic_order": "none"}, "notes_on_the_results": {"notes": ["No value is given. Its phonons are real at the calculated wavevectors but come out imaginary between them, as they do in a crystal that is nearly unstable, or on a mesh that is too coarse. There were 3 runs, in which the phonons' mesh, the k-points and the Fermi surface's mesh stood for supercells of the following widths. At 14, 29 and 86 Å, the softest phonons depended much on their interpolation, and λ was 1.46. At 16, 32 and 95 Å, some phonons came out imaginary between the calculated wavevectors, and λ was 0.59. At 20, 39 and 117 Å, some phonons came out imaginary between the calculated wavevectors, and λ was 0.69. No larger mesh was tried, by our limits on a calculation's memory and time.", "The run's numbers follow all the same. They may be far off.", "The DFT code relaxed the crystal again in r²SCAN, where its volume is 1.5% larger. Linear response gave its harmonic phonons and their coupling to the electrons, on a mesh that stands for a supercell 20 Å wide. The electrons' smearing of 0.4 eV, with which the phonons were calculated, can hide a weak charge-density wave. For the sums over the Fermi surface, the phonons and their coupling were interpolated onto a much denser mesh.", "Coupling: λ = 0.69, with 0.33 states per eV per atom at r²SCAN's Fermi level. The density of states is averaged over much less than 0.1 eV, and a mean over that range differs from it. The phonons that couple have a logarithmic mean of 11.0 meV and a root mean square of 14.4 meV, so λ⟨ω²⟩ = 143 meV². That product goes inversely as the mass of the atoms that move, so it weighs light atoms most, and compares the strength of scattering only between crystals of like masses. The highest phonon is 31.2 meV.", "Phonons under 9.9 meV give half of λ. By wavevector, the 23% of the zone that couples most strongly gives half. The three lowest of the 18 branches give 52%. By the atoms that move, Na gives 0.05, Zr gives 0.37, As gives 0.06 and Te gives 0.21.", "Transition: the isotropic Eliashberg equations give 2.9 K with an assumed repulsion of μ* = 0.13 at the phonons' root mean square energy, 4.0 K with 0.10 and 2.0 K with 0.16. McMillan's formula gives 3.2 K, and Allen and Dynes's 3.4 K.", "The anisotropic equations, which let the gap vary over the Fermi surface as it can in a clean crystal, and follow the density of states away from the Fermi level, give 3.2 K. At a quarter of that temperature, the middle 90% of the states at the Fermi level have gaps of 0.41 to 0.59 meV, a spread of 37% of their mean.", "The coupling makes the electrons 1 + λ = 1.69 times as heavy, and with that their heat capacity over the temperature is γ = 7.78 mJ/(mol K²) per formula unit. The bands alone give a plasma energy of E = 3.1 eV and a Fermi speed of v = 0.53 × 10⁶ m/s, in the mean over directions. Without defects, the London penetration depth is then ħc√(1 + λ)/E = 84 nm. Mitrović's fit gives a superconducting gap of Δ = 0.453 meV for the isotropic transition, and so a coherence length of ħv/(πΔ(1 + λ)) = 144 nm.", "With an eighth of the points on the mesh for the Fermi surface, λ comes out 2% lower, and the transition 0.2 K lower. The density of states on the mesh for the Fermi surface is 3% above the converged one, so λ is probably about as much too high. The figure that is given for the states at the Fermi level is the converged one, and not the mesh's. These numbers are from the run at 20, 39 and 117 Å. At q = (0, 0, 1.5) and q = (0.5, 0, 0.5) in the reciprocal axes of the cell that is given, where a distortion would double the primitive cell, the phonons are merely interpolated, so an instability there could be missed. The usual correction of the interpolated phonons, from a finer mesh of k-points, couldn't be had, so they are interpolated plainly, which can put λ a fifth or more off."]}, "run_times": {"this_property": ["r²SCAN single point, 2 runs (6 atoms): 4 s (100 k-points) and 12 s (722 k-points) on 4 vCPUs.", "r²SCAN relaxation (6 atoms, 338 k-points, 6 steps): 19 s on 4 vCPUs (Intel Xeon).", "r²SCAN DFPT electron–phonon coupling with its ground state, Boltzmann resistivity and Eliashberg equations, 3 runs (6 atoms): from 4.6 min (128 k-points, 16-point q-mesh, 3,456-point fine k- and q-mesh) to 36 min (200 k-points, 25-point q-mesh, 5,400-point fine k- and q-mesh) on 60 vCPUs (Intel Xeon), summing to 57 min.", "Together these used 57 vCPU-hours."]}}